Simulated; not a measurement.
{"formula": "La2Si3", "space_group": "P-1", "property": "electric field gradients and quadrupole couplings", "method": {"name": "r²SCAN", "program": "dft", "known_error": "In our tests on 74 crystals, 83 quadrupole couplings of various elements lay typically 10% from the measured ones, and within 25% four times in five, though small ones can be far off."}, "notes": ["The gradients are for atoms at rest. Vzz is the tensor's principal value of largest size. A coupling is the size of eQVzz/h, for the isotope's tabulated quadrupole moment Q (Stone, IAEA, INDC(NDS)-0833, 2021). A site's number counts its element's sites in the structure's order."], "caution": "Some of these results are doubtful; see the notes after them.", "structure": {"cell": {"a": 6.011, "b": 8.421, "c": 10.418, "alpha": 109.15, "beta": 96.92, "gamma": 99.17}, "sites": [["La", "2i", 0.0441, 0.2467, 0.4547], ["La", "2i", 0.1423, 0.2433, 0.8698], ["La", "2i", 0.3136, 0.5467, 0.2431], ["La", "2i", 0.4236, 0.0725, 0.1673], ["Si", "2i", 0.0727, 0.8196, 0.8701], ["Si", "2i", 0.1996, 0.5623, 0.7281], ["Si", "2i", 0.2471, 0.9171, 0.3773], ["Si", "2i", 0.3232, 0.6709, 0.9771], ["Si", "2i", 0.3564, 0.085, 0.6216], ["Si", "2i", 0.4279, 0.6211, 0.5628]], "relaxed_in": "r²SCAN", "starting_structure": "a guess, made by putting other elements into another crystal's structure, and relaxing or resizing it with learned potentials"}, "values": {"sites": {"La1": {"Vzz_1e21_V_per_m2": -3.08, "asymmetry": 0.5, "Vzz_axis": "at 56° to its shortest bond (to Si)", "isotope": "139La", "quadrupole_coupling_size_MHz": 15.4, "highest_NQR_line_MHz": 3.2}, "La2": {"Vzz_1e21_V_per_m2": 5.38, "asymmetry": 0.91, "Vzz_axis": "at 76° to its shortest bond (to Si)", "isotope": "139La", "quadrupole_coupling_size_MHz": 26.8, "highest_NQR_line_MHz": 5.23}, "La3": {"Vzz_1e21_V_per_m2": -3.94, "asymmetry": 0.57, "Vzz_axis": "at 31° to its shortest bond (to Si)", "isotope": "139La", "quadrupole_coupling_size_MHz": 19.6, "highest_NQR_line_MHz": 4.06}, "La4": {"Vzz_1e21_V_per_m2": 0.99, "asymmetry": 0.53, "Vzz_axis": "at 38° to its shortest bond (to Si)", "isotope": "139La", "quadrupole_coupling_size_MHz": 4.95, "highest_NQR_line_MHz": 1.03}, "Si1": {"Vzz_1e21_V_per_m2": -3.92, "asymmetry": 0.67}, "Si2": {"Vzz_1e21_V_per_m2": -2.03, "asymmetry": 0.56}, "Si3": {"Vzz_1e21_V_per_m2": -1.92, "asymmetry": 0.61}, "Si4": {"Vzz_1e21_V_per_m2": -2.89, "asymmetry": 0.39}, "Si5": {"Vzz_1e21_V_per_m2": -1.8, "asymmetry": 0.79}, "Si6": {"Vzz_1e21_V_per_m2": -3.17, "asymmetry": 0.77}}}, "ground_state": {"method": "r²SCAN", "program": "dft", "energy_above_hull_meV_per_atom": 58, "magnetic_order": "none"}, "notes_on_the_results": {"notes": ["At Si1, Si2, Si3, Si4, Si5 and Si6, a coarser mesh of k-points may change the gradient by up to a quarter, or by 0.04 × 10²¹ V/m² where it is small.", "Where the asymmetry is near 1, Vzz's sign and axis say little.", "The remaining notes are on the crystal's structure and ground state.", "Another structure of this formula, one built by analogy with a form of Tb₂Si₃, in space group Cmcm, lies 38 meV per atom below the crystal."]}, "run_times": {"this_property": ["r²SCAN single point with electric field gradients, 2 runs (20 atoms): 65 s (216 k-points) and 93 s (420 k-points) on 16 vCPUs (Intel Xeon)."]}}